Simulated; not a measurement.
{"formula": "Mg3ZrRh4", "space_group": "P4/mmm", "property": "optical response and colour of a metal", "method": {"name": "r²SCAN", "program": "dft", "known_error": "In our tests on 21 metals, its reflectance near 633 nm missed the measured one by 4 percentage points in the median, but by 19 to 28 in copper, TiN and AuAl₂, and in an earlier test by 38 in VN."}, "notes": ["The spectrum is that of independent particles, without local fields or spin–orbit coupling. The free electrons' damping isn't calculated, but taken as 0.1 eV. The transitions between bands are smeared by 0.1 eV, and their lifetimes, which would smooth peaks and dips, are left out.", "A reflectance is a flat surface's at normal incidence, and the colour is that of its mirror reflection in daylight. They and ε are means over polarisations. The film is free-standing and has that mean ε, and the sunlight is AM1.5G. The sphere is far smaller than the wavelength, and a value for a range is a mean over photon energy.", "The lowest plasmon is taken as the first energy at which ε₁ rises through zero with an ε₂ under 2, or under 5 if that zero is sharp. The strongest peak of energy loss can lie far higher. Over 8 eV ε₁ often grazes zero, so the plasmon can be many eV wide, and another zero could have counted. Its energy hasn't been tested against measurement."], "values": {"unscreened_plasma_energy_of_free_electrons_eV": 5.1, "polarisation_of_plasmon_and_onset": "none, as they are those of the mean ε", "lowest_plasmon_eV": 14.7, "interband_onset_eV": null, "reflectance_percent": {"450 nm": 52, "550 nm": 56, "633 nm": 57, "650 nm": 57}, "permittivity_at_633_nm": {"ε1": -1.7, "ε2": 20}, "interband_ε2": {"0.5 eV": 36, "0.75 eV": 48, "1 eV": 27, "1.25 eV": 20, "1.5 eV": 23, "2 eV": 20, "3 eV": 11, "5 eV": 8.9}, "plasmonic_quality_−ε1/ε2_at_633_nm": 0.08, "colour_CIELAB": {"L*": 79, "a*": 0, "b*": 4, "C*": 4}, "sunlight_absorbed_by_an_opaque_piece_percent": 40, "daylight_through_a_10_nm_film_percent": 24, "width_of_hyperbolic_range_eV": 0.0, "absorption_of_a_small_sphere_in_water_um2_per_um3": {"400 to 700 nm": 18, "700 to 1350 nm": 5.8}, "mean_interband_ε2_from_800_to_2500_nm": 31}, "structure": {"cell": {"a": 4.43, "c": 6.283}, "sites": [["Mg", "1a", 0, 0, 0], ["Mg", "1b", 0, 0, 0.5], ["Mg", "1c", 0.5, 0.5, 0], ["Zr", "1d", 0.5, 0.5, 0.5], ["Rh", "4i", 0, 0.5, 0.2479]], "relaxed_in": "r²SCAN", "starting_structure": "a calculated one from the Open Quantum Materials Database"}, "ground_state": {"method": "r²SCAN", "program": "dft", "energy_above_hull_meV_per_atom": 0, "magnetic_order": "none"}, "notes_on_the_results": {"notes": ["The mean ε₁ first rises through zero at 3.38 eV, but with an ε₂ of 9.8 that is too damped to count as a plasmon. The lowest zero that is sharp, or has little loss, is the plasmon at 14.70 eV.", "Up to 8 eV, the mean ε₂ of the transitions between bands has a local peak of 51 at 0.7 eV. It is already over 1 at 0.3 eV, the lowest energy that is looked at, so no onset is given. A clear window, in which it stays under 1 just above the plasmon, is looked for only where the plasmon lies under 5 eV.", "At 633 nm, by axis, ε is −5.2 + 18i across c and 5.3 + 25i along c. Depending on the polarisation, it reflects 58% across c and 54% along c, a contrast of 4 points.", "The absorption of a small sphere of it in water has no strong, clear peak between 0.5 and 5 eV, but rises to 60 μm² per μm³ by 5 eV. The sphere's plasmon needs ε₁ near −3.5 and a small ε₂.", "From 1.51 eV to 2.09 eV, ε₁ is negative for one polarisation and positive for another, and that is the widest of several such stretches. But to count as hyperbolic it has to be larger in size than ε₂ in both, and no such range is 0.05 eV wide. Within that stretch it comes nearest at 1.83 eV, where ε is −6.6 + 21i across c and 6.9 + 21i along c."]}, "run_times": {"this_property": ["r²SCAN single point with independent-particle optics (8 atoms, 490 k-points, 63 empty bands, k·p interpolation between the k-points): 18 min on 4 vCPUs (AMD EPYC)."]}}